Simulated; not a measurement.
{"formula": "Cu2MgCr4S8", "space_group": "R-3m", "property": "band gap", "method": {"name": "HSE06, without phonons or spin–orbit coupling", "program": "dft", "known_error": "In our tests on 44 magnetic insulators of 3d metals, HSE06 missed the measured gap, mostly an edge of absorption, by 0.7 eV on average, and was usually too wide."}, "notes": ["The least direct gap is taken within one spin.", "HSE06's band edges were sought on its k-mesh, at points where the ground state's bands lie at or near their edges, and where its own levels pointed to a narrower gap. So a place that symmetry doesn't fix is usually taken from those bands, and is only rough.", "HSE06 can open a false gap in a magnetic chalcogenide, pnictide or intermetallic compound of V, Cr, Fe, Co or Ni that is really a metal, or make a real gap far too wide: in one of our tests three times the measured one.", "Coordinates of k are in the reciprocal axes of the conventional cell.", "The remaining notes are on the crystal's structure and ground state.", "r²SCAN can choose the wrong magnetic order, or give one to a crystal that really has none."], "caution": "The crystal's structure or ground state is in some doubt; see the notes after the results.", "values": {"band_gap_eV": 0.98, "gap_type": "indirect", "valence_top_at": "Γ", "conduction_bottom_at": "zone-boundary point k = (0, 0.5, 1)", "least_direct_gap_eV": 1.61, "least_direct_gap_at": "near k = (0, 0.41, 0.84)"}, "structure": {"cell": {"a": 7, "c": 17.822}, "sites": [["Cu", "6c", 0, 0, 0.1407], ["Mg", "3a", 0, 0, 0], ["Cr", "3b", 0, 0, 0.5], ["Cr", "9e", 0.5, 0, 0], ["S", "6c", 0, 0, 0.2635], ["S", "18h", 0.1576, 0.8424, 0.5852]], "relaxed_in": "r²SCAN", "starting_structure": "a calculated one from the Materials Project"}, "ground_state": {"method": "r²SCAN", "program": "dft", "energy_above_hull_meV_per_atom": 20, "band_gap_eV": 0.49, "magnetic_order": "ferromagnetic"}, "notes_on_the_results": {"notes": ["Both edges belong to the majority spin.", "The remaining notes are on the crystal's structure and ground state.", "The crystal's relaxation began in space group P1 with 15 atoms in the primitive cell, and ended within 0.03 Å of the higher symmetry of space group R-3m.", "Learned potentials relaxed some other structures of this formula and put them higher, and DFT didn't calculate them, so one may still be lower."]}, "run_times": {"this_property": ["HSE06 single point with band energies, 2 runs (15 atoms, 3×3×3 k-mesh, bands at 9 k-points, spin-polarised): 72 to 87 s each on 16 vCPUs (AMD EPYC).", "PBEsol+U single point, 6 runs (15 atoms, 12 k-points, spin-polarised): 18 to 24 s each on 4 vCPUs (Intel Xeon), summing to 2.2 min.", "PBEsol+U search for the lowest filling of the orbitals (15 atoms, 12 k-points, spin-polarised, light settings): 23 s on 4 vCPUs (Intel Xeon).", "Together these used 53 vCPU-minutes."]}}